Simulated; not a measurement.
{"formula": "Sc4FeIr", "space_group": "C2/c", "property": "Bader charges", "method": {"name": "r²SCAN, with Bader's analysis of the density", "program": "our DFT code", "known_error": "In our tests on over 100 crystals, our DFT code's and VASP's mean charges of an element differed by 0.01 e in the median, and by about 0.3 e at most, in perchlorates, where our DFT code's match a calculation with all the electrons."}, "notes": ["A Bader charge is not an oxidation state: in a salt it's usually smaller, and in an alloy it also counts how the atoms share the space.", "Our own script averages the atoms' charges, and gives any maximum of the density on a bond between two like atoms of a non-metal or metalloid to those atoms.", "Electrons between the atoms, as in an electride, count as an atom's unless the density has a maximum there.", "The values leave out spin–orbit coupling.", "The remaining notes are on the crystal's structure and ground state.", "r²SCAN puts the magnetic metals Cr, Fe and Co too low in energy beside many of their compounds, so one that has been made can seem unstable, most of all where that element is among its competing phases.", "r²SCAN can give a metal moments that are too large, or that the real one lacks, and can choose the wrong order."], "values": {"mean_charges_e": {"Sc": 1.33, "Fe": -2.11, "Ir": -3.21}, "mean_basin_volumes_Å3": {"Sc": 13.5, "Fe": 26.1, "Ir": 39.6}}, "structure": {"cell": {"a": 8.25, "b": 12.212, "c": 5.511, "beta": 120.49}, "sites": [["Sc", "8f", 0.1294, 0.1784, 0.0971], ["Sc", "8f", 0.1952, 0.4375, 0.2809], ["Fe", "4e", 0, 0.0018, 0.25], ["Ir", "4e", 0, 0.6385, 0.25]], "relaxed_in": "r²SCAN", "starting_structure": "a calculated one from the Alexandria database"}, "ground_state": {"method": "r²SCAN", "program": "our DFT code", "energy_above_hull_meV_per_atom": 137, "magnetic_order": "antiferromagnetic"}, "run_times": {"this_property": ["Our DFT code, r²SCAN single point with Bader charges (24 atoms, 192 k-points, spin-polarised): 28 min on 32 vCPUs (Intel Xeon)."]}}